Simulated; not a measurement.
{"formula": "Ba3CaZn2", "space_group": "P4/mmm", "property": "relaxed structure and formation energy", "method": {"name": "r²SCAN", "program": "dft", "known_error": "On alloys and other crystals with few anions or none in our tests, it missed measured formation enthalpies by 0.05 eV per atom and volumes by 1.5% on average. Its competing phases and elements may have used any of our builds. Put on one zero, their energies agreed within 0.13 meV per atom in nine of ten, but about one magnetic run in fifty ended in another state."}, "notes": ["A learned potential took the relaxation's first steps, and DFT finished it. No distortion of lower symmetry was looked for, except any that an order of spins or orbitals brings, so the crystal may be unstable against one.", "The states at the Fermi level are averaged over about 0.1 eV.", "A label such as Ba1 counts that element's sites, in the structure's order."], "values": {"formation_energy_eV_per_atom": null, "cohesive_energy_eV_per_atom": 1.97, "band_gap_eV": 0.0, "states_at_fermi_level_per_eV_per_atom": 0.81, "unenhanced_sommerfeld_coefficient_mJ_per_K2_per_mol_of_atoms": 1.92, "density_g_per_cm3": 3.99, "volume_Å3_per_atom": 40.38, "magnetic_order": "antiferromagnetic", "kind_of_order_is_decided_in_this_method": true, "net_moment_μB_per_formula_unit": 0.0, "dimensions_of_bonding": 3, "is_polar": false, "nearest_neighbours_Å": {"Ba–Zn": 3.47, "Ca–Ca": 4.1}, "neighbours": {"Ba1": "8 Zn at 3.57 Å and 6 Ba (2 at 3.99 and 4 at 4.10 Å)", "Ba2": "4 Zn at 3.47 Å, 5 Ba (1 at 3.99 and 4 at 4.10 Å) and 4 Ca at 4.33 Å", "Ca": "4 Ca at 4.10 Å and 8 Ba at 4.33 Å [cuboctahedron]", "Zn": "8 Ba (4 at 3.47 and 4 at 3.57 Å)"}, "energy_above_hull_meV_per_atom": null}, "structure": {"cell": {"a": 4.101, "c": 14.41}, "sites": [["Ba", "1a", 0, 0, 0], ["Ba", "2g", 0, 0, 0.277], ["Ca", "1d", 0.5, 0.5, 0.5], ["Zn", "2h", 0.5, 0.5, 0.1449]], "relaxed_in": "r²SCAN", "before_relaxation": {"source": "a calculated one from the Alexandria database", "space_group": "P4/mmm", "cell": {"a": 4.126, "c": 14.221}, "sites": [["Ba", "1a", 0, 0, 0], ["Ba", "2g", 0, 0, 0.2846], ["Ca", "1d", 0.5, 0.5, 0.5], ["Zn", "2h", 0.5, 0.5, 0.1492]]}}, "notes_on_the_results": {"notes": ["The energy above the hull has no value, since the competing phases weren't searched for spins that no one atom holds, which could lower them too. Nor were the elements, so the formation energy, which such spins could change by much of its size, has no value either. Another structure of this formula, one from OQMD in space group P4mm, lies 21 meV per atom below the crystal's state without spin.", "The spin density's absolute value adds up to 0.75 μB per formula unit, and the moments within atomic spheres, without their signs, to 0.04. Before it's relaxed, this state lies 5.7 meV per atom below the one without spin, and 5.7 on a finer k-mesh. DFT often gives a metal weak moments that the real one lacks, so this one's may not be real."]}, "run_times": {"relaxation_and_ground_state": ["The learned potential PET-MAD, first guess at the structure, which DFT may not use (6 atoms): 9 s on 4 vCPUs (AMD EPYC).", "r²SCAN single point, 8 runs: from 8 s (6 atoms, 144 k-points, light settings) to 51 s (12 atoms, 72 k-points, spin-polarised, light settings) on 4 vCPUs (Intel Xeon), summing to 3.6 min.", "r²SCAN relaxation (6 atoms, 243 k-points, 5 steps): 22 s on 4 vCPUs (Intel Xeon).", "r²SCAN relaxation (6 atoms, 392 k-points, 5 steps): 20 s on 16 vCPUs (Intel Xeon).", "r²SCAN single point, 17 runs: from 9 s (6 atoms, 128 k-points, light settings) to 7.8 min (12 atoms, 216 k-points, spin-polarised) on 4 vCPUs (Intel Xeon), summing to 23 min.", "r²SCAN relaxation (12 atoms, 216 k-points, spin-polarised, 4 steps): 3.7 min on 4 vCPUs (Intel Xeon).", "r²SCAN single point with band energies (12 atoms, 216 k-points, bands at 112 k-points, spin-polarised): 5.6 min on 4 vCPUs (Intel Xeon).", "Together these used 2.5 vCPU-hours."]}}